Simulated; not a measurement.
{"formula": "La2Ir2Al3", "space_group": "C2/m", "property": "orbital make-up of the electronic states", "method": {"name": "r²SCAN, with Löwdin's projections of the states", "program": "our DFT code", "known_error": "In our tests on 61 crystals, our DFT code and VASP agreed within 0.05 eV on a centre and 1 point on a share nine times in ten, but another choice of orbitals often changes a share by 10 to 60% of itself, and typically moves a centre by 0.1 eV, or by 0.3 for an early metal's d and 0.7 for a metal's p."}, "notes": ["Our DFT code projects the states on free atoms' orbitals, made orthogonal by Löwdin's method, and our own script averages over energy, so counts and shares are approximate.", "A shell's centre is the mean energy of the middle 80% of its filled states, over all its element's atoms, and its marks are the means around their 10% and 90% points. Its count includes its share of the bonds, so a formally empty shell has one too.", "Energies are from the Fermi level, and states are counted down to −12 eV, or −17 for La 5d and Al 3p. A shell may have gaps between its marks, so its centre is a mean and needn't be a level. Weight in a distant band can pull a mark far out, and the centre too.", "Densities of states are of both spins, and are converged to about 5%, except beside narrow peaks and in dips. Those at the Fermi level are averaged over about 0.1 eV, so beside a steep edge they take in its tail.", "The rest of the states lies in shells that aren't named, such as most elements' outer s, or in no orbital, as between the atoms. Most metals' empty p shells aren't projected on, so their neighbours' counts and shares take in part of that weight.", "The d shell of La is wide enough to take in part of the neighbours' states, so its weight in the filled states and at the Fermi level can be too high.", "The f shell of La is empty in the free atom, so its count is mixed in from other states, and its weight in the filled states and at the Fermi level depends much on the projection.", "These states are calculated without spin–orbit coupling, which would split Ir 5d."], "values": {"filled_shells": {"La 5d": {"electrons_per_atom": 2.2, "centre_eV": -2.43, "lower_mark_eV": -5.8, "upper_mark_eV": -0.4}, "La 4f": {"electrons_per_atom": 0.2, "centre_eV": -1.82, "lower_mark_eV": -4.1, "upper_mark_eV": -0.3}, "Ir 5d": {"electrons_per_atom": 8.1, "centre_eV": -2.93, "lower_mark_eV": -4.7, "upper_mark_eV": -1.5}, "Al 3p": {"electrons_per_atom": 2.1, "centre_eV": -3.17, "lower_mark_eV": -6.7, "upper_mark_eV": -0.6}}, "states_at_the_fermi_level_per_eV_per_atom": 0.5, "mean_states_per_eV_per_atom_in_ranges_from_the_fermi_level": {"−1.5 to 0 eV": 0.54, "−0.3 to 0 eV": 0.52, "0 to 0.3 eV": 0.61, "0 to 1.5 eV": 0.63}, "shares_at_the_fermi_level_percent": {"La 5d": 37, "Al 3p": 29, "Ir 5d": 17, "La 4f": 5, "the rest": 13}, "states_at_the_fermi_level_per_eV_per_atom_of_its_element": {"La 5d": 0.64, "La 4f": 0.079, "Ir 5d": 0.3, "Al 3p": 0.33}}, "structure": {"cell": {"a": 10.888, "b": 4.156, "c": 7.372, "beta": 118.45}, "sites": [["La", "4i", 0.36, 0, 0.2357], ["Ir", "4i", 0.3696, 0, 0.7924], ["Al", "2a", 0, 0, 0], ["Al", "4i", 0.153, 0, 0.4329]], "relaxed_in": "r²SCAN", "starting_structure": "a calculated one from the Alexandria database"}, "ground_state": {"method": "r²SCAN", "program": "our DFT code", "energy_above_hull_meV_per_atom": 15, "magnetic_order": "none"}, "repeats": [{"of": "the analysis of the shells", "report": ["Our own script projected VASP's r²SCAN states of our DFT code's structure on free atoms' orbitals, made orthogonal by Löwdin's method, so counts and shares are approximate.", "Filled states per atom, of the shells that this analysis covers, with their centre, and in brackets their mean energies around the 10% and the 90% mark: La 5d, 2.2 electrons at −2.44 eV (−5.80 to −0.35); La 4f, 0.2 electrons at −1.85 eV (−4.18 to −0.27); Ir 5d, 8.1 electrons at −2.93 eV (−4.69 to −1.48); Al 3p, 2.0 electrons at −3.17 eV (−6.68 to −0.55).", "Energies are from the Fermi level, and states are counted down to −12 eV, or −17 for La 5d and Al 3p. A shell may have gaps between its marks, and a little weight in a distant band can pull either one far out. The d shell of La is wide enough to take in part of its neighbours' states, so its count can be too high. The f shell of La is empty in the free atom, so what is counted in it is mixed in from other states, and depends much on the projection."]}, {"of": "the analysis of the Fermi level", "report": ["Our own script projected VASP's r²SCAN states of our DFT code's structure on free atoms' orbitals, made orthogonal by Löwdin's method, so counts and shares are approximate.", "States at the Fermi level, per eV and per atom of each element: La 5d 0.656, La 4f 0.083, Ir 5d 0.305 and Al 3p 0.339. So the states there are 37% La 5d, 5% La 4f, 17% Ir 5d, 29% Al 3p and 12% in other orbitals. The d shell of La is wide enough to take in part of its neighbours' states, so its share can be too high. The f shell of La is empty in the free atom, so its share depends much on the projection.", "All the states, of both spins, per eV and atom: 0.505 at the Fermi level. Below it they average 0.527 over 0.3 eV and 0.536 over 1.5 eV, and above it 0.602 and 0.633.", "Within 1.5 eV of the Fermi level, and averaged over about 0.1 eV, that density is highest (0.76) at +0.75 eV. It is lowest (0.42) at −1.20 eV."]}], "notes_on_the_results": {"notes": ["Within 1.5 eV of the Fermi level the density of states, per eV and atom and averaged over about 0.1 eV, is highest (0.76) at +0.75 eV. Within 1.5 eV of the Fermi level it is lowest (0.41) at −1.20 eV."]}, "run_times": {"this_property": ["Our DFT code, r²SCAN single point with density of states (7 atoms, 10×10×10 k-mesh, 18×18×18 k-mesh for the density of states): 53 s on 16 vCPUs (AMD EPYC)."]}}